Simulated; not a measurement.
{"formula": "InNbO4", "space_group": "P2/c", "property": "core-level binding energy in X-ray photoemission", "of": {"line": "In 3d5/2"}, "method": {"name": "HSE06 without the valence electrons' spin–orbit coupling, with a core electron taken out of one atom in a supercell of 48 atoms, and the valence electrons relaxed (ΔSCF)", "program": "dft", "known_error": "In our tests without moments, this calculation in HSE06 put 15 measured lines of elements past Ti too low by 0.4 to 2.8 eV, so only differences between one element's crystals should be set against measurements."}, "notes": ["The hole leaves the supercell charged. The DFT code adds 0.52 eV for its periodic images, with the electrons' permittivity of 4.6 to 5.1 that it gives in r²SCAN.", "Counted from the valence band's top, an energy tells as much of that top as of the atom's charge, and a spectrum that is counted from the Fermi level would lie higher.", "The energies are the calculation's own, with no measured line to set their scale. In the supercell, the DFT code's search for a lower state of the electrons was off. Satellites, vibrations and surfaces are left out.", "The remaining notes are on the crystal's structure and ground state.", "In a wide-gap oxide of Ti, V, Nb, Ta, Mo or W, the gap in r²SCAN is typically 0 to 15% below the measured edge of absorption, by our tests."], "values": {"binding_energy_from_the_valence_band_top_eV": 439.09, "counted_from": "the valence band's top"}, "structure": {"cell": {"a": 4.858, "b": 5.798, "c": 5.153, "beta": 91.02}, "sites": [["In", "2e", 0, 0.1811, 0.25], ["Nb", "2f", 0.5, 0.6782, 0.25], ["O", "4g", 0.2403, 0.1188, 0.5985], ["O", "4g", 0.2851, 0.3974, 0.0615]], "relaxed_in": "r²SCAN", "starting_structure": "a measured one from the Crystallography Open Database"}, "ground_state": {"method": "r²SCAN", "program": "dft", "energy_above_hull_meV_per_atom": 0, "magnetic_order": "none"}, "notes_on_the_results": {"notes": ["The same calculation in plain r²SCAN gives 442.14 eV. Part of that difference is the core's own, and alike in all of the element's crystals."]}, "run_times": {"this_property": ["HSE06 single point (12 atoms, 32 k-points): 16 s on 16 vCPUs (Intel Xeon).", "r²SCAN DFPT permittivity and Born charges with their ground state (12 atoms, 72 k-points, further k-points of its own for the field's response): 17 s on 4 vCPUs (Intel Xeon 6975P-C).", "pydefect, image-charge correction: 1 s on 4 vCPUs (Intel Xeon).", "HSE06 ΔSCF core-level binding energy from a ground state and a spin-polarised core-hole run (48 atoms, 2×2×2 k-mesh): 11 min on 16 vCPUs (AMD EPYC).", "r²SCAN single point (12 atoms, 32 k-points): 14 s on 4 vCPUs (Intel Xeon).", "r²SCAN ΔSCF core-level binding energy from a ground state and a spin-polarised core-hole run (48 atoms, 2×2×2 k-mesh): 30 s on 16 vCPUs (AMD EPYC).", "Together these used 3.2 vCPU-hours."]}}